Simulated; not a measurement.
{"formula": "LaNiZn2Ga", "space_group": "Imm2", "property": "orbital make-up of the electronic states", "method": {"name": "r²SCAN, with Löwdin's projections of the states", "program": "our DFT code", "known_error": "In our tests on 61 crystals, our DFT code and VASP agreed within 0.05 eV on a centre and 1 point on a share nine times in ten, but another choice of orbitals often changes a share by 10 to 60% of itself, and typically moves a centre by 0.1 eV, or by 0.3 for an early metal's d and 0.7 for a metal's p."}, "notes": ["Our DFT code projects the states on free atoms' orbitals, made orthogonal by Löwdin's method, and our own script averages over energy, so counts and shares are approximate.", "A shell's centre is the mean energy of the middle 80% of its filled states, over all its element's atoms, and its marks are the means around their 10% and 90% points. Its count includes its share of the bonds, so a formally empty shell has one too.", "In our tests against measurement (in arXiv:1505.05245 and arXiv:2007.11150), r²SCAN put the d states of Zn and Cd 1.6 to 3.2 eV too high.", "Energies are from the Fermi level, and states are counted down to −12 eV, or −17 for La 5d, Zn 3d, Ga 4s and Ga 4p. A shell may have gaps between its marks, so its centre is a mean and needn't be a level. Weight in a distant band can pull a mark far out, and the centre too.", "Densities of states are of both spins, and are converged to about 5%, except beside narrow peaks and in dips. Those at the Fermi level are averaged over about 0.1 eV, so beside a steep edge they take in its tail.", "The rest of the states lies in shells that aren't named, such as most elements' outer s, or in no orbital, as between the atoms. Most metals' empty p shells aren't projected on, so their neighbours' counts and shares take in part of that weight.", "The d shell of La is wide enough to take in part of the neighbours' states, so its weight in the filled states and at the Fermi level can be too high.", "The f shell of La is empty in the free atom, so its count is mixed in from other states, and its weight in the filled states and at the Fermi level depends much on the projection."], "values": {"filled_shells": {"La 5d": {"electrons_per_atom": 2.5, "centre_eV": -2.25, "lower_mark_eV": -6.3, "upper_mark_eV": -0.2}, "La 4f": {"electrons_per_atom": 0.2, "centre_eV": -1.47, "lower_mark_eV": -4.5, "upper_mark_eV": -0.2}, "Ni 3d": {"electrons_per_atom": 8.9, "centre_eV": -1.67, "lower_mark_eV": -2.6, "upper_mark_eV": -0.9}, "Zn 3d": {"electrons_per_atom": 9.9, "centre_eV": -7.33, "lower_mark_eV": -7.7, "upper_mark_eV": -7.0}, "Ga 4s": {"electrons_per_atom": 1.4, "centre_eV": -6.38, "lower_mark_eV": -8.5, "upper_mark_eV": -2.5}, "Ga 4p": {"electrons_per_atom": 2.8, "centre_eV": -2.59, "lower_mark_eV": -6.4, "upper_mark_eV": -0.4}}, "states_at_the_fermi_level_per_eV_per_atom": 0.79, "mean_states_per_eV_per_atom_in_ranges_from_the_fermi_level": {"−1.5 to 0 eV": 0.82, "−0.3 to 0 eV": 0.71, "0 to 0.3 eV": 0.66, "0 to 1.5 eV": 0.46}, "shares_at_the_fermi_level_percent": {"La 5d": 33, "Ga 4p": 21, "Ni 3d": 19, "La 4f": 3, "Ga 4s": 1, "Zn 3d": 1, "the rest": 23}, "states_at_the_fermi_level_per_eV_per_atom_of_its_element": {"La 5d": 1.29, "La 4f": 0.11, "Ni 3d": 0.73, "Zn 3d": 0.017, "Ga 4s": 0.043, "Ga 4p": 0.82}}, "structure": {"cell": {"a": 4.211, "b": 4.252, "c": 10.277}, "sites": [["La", "2a", 0, 0, 0], ["Ni", "2a", 0, 0, 0.379], ["Zn", "2a", 0, 0, 0.6139], ["Zn", "2b", 0, 0.5, 0.2588], ["Ga", "2b", 0, 0.5, 0.7602]], "relaxed_in": "r²SCAN", "starting_structure": "a calculated one from the Alexandria database"}, "ground_state": {"method": "r²SCAN", "program": "our DFT code", "energy_above_hull_meV_per_atom": 67, "magnetic_order": "none"}, "notes_on_the_results": {"notes": ["Within 1.5 eV of the Fermi level the density of states, per eV and atom and averaged over about 0.1 eV, is highest (1.37) at −1.30 eV. It stays above half of that from −2.53 to −0.78 eV, which reaches beyond those 1.5 eV. Within 1.5 eV of the Fermi level it is lowest (0.27) at +1.45 eV."]}, "run_times": {"this_property": ["Our DFT code, r²SCAN single point with density of states (5 atoms, 9×9×9 k-mesh, 17×17×17 k-mesh for the density of states): 20 s on 16 vCPUs (AMD EPYC)."]}}